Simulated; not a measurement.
{"formula": "La4P2Se", "space_group": "R-3m", "property": "relaxed structure and formation energy", "method": {"name": "r²SCAN+rVV10", "program": "dft", "known_error": "On layered crystals in our tests, it missed measured formation enthalpies by 0.08 eV per atom and volumes by 1.9% on average. Its competing phases and elements may have used any of our builds. Put on one zero, their energies agreed within 0.13 meV per atom in nine of ten, but about one magnetic run in fifty ended in another state."}, "notes": ["A learned potential took the relaxation's first steps, and DFT finished it. No distortion of lower symmetry was looked for, except any that an order of spins or orbitals brings, so the crystal may be unstable against one.", "The states at the Fermi level are averaged over about 0.1 eV.", "A label such as La1 counts that element's sites, in the structure's order.", "The formation energy is relative to double hcp La, black P (measured enthalpies usually start from red P or else from white P, which lies higher) and trigonal Se.", "Our list of phases has no other structure of this formula, so none was compared."], "structure": {"cell": {"a": 4.22, "c": 41.472}, "sites": [["La", "6c", 0, 0, 0.1269], ["La", "6c", 0, 0, 0.2872], ["P", "6c", 0, 0, 0.4194], ["Se", "3a", 0, 0, 0]], "relaxed_in": "r²SCAN+rVV10", "before_relaxation": {"source": "a calculated one from the Alexandria database", "space_group": "R-3m", "cell": {"a": 4.218, "c": 41.843}, "sites": [["La", "6c", 0, 0, 0.1251], ["La", "6c", 0, 0, 0.2875], ["P", "6c", 0, 0, 0.4193], ["Se", "3a", 0, 0, 0]]}}, "values": {"formation_energy_eV_per_atom": -1.706, "energy_above_hull_meV_per_atom": 43, "cohesive_energy_eV_per_atom": 5.52, "band_gap_eV": 0.0, "states_at_fermi_level_per_eV_per_atom": 0.44, "unenhanced_sommerfeld_coefficient_mJ_per_K2_per_mol_of_atoms": 1.04, "density_g_per_cm3": 5.42, "volume_Å3_per_atom": 30.46, "magnetic_order": "antiferromagnetic", "kind_of_order_is_decided_in_this_method": true, "net_moment_μB_per_formula_unit": 0.0, "dimensions_of_bonding": 2, "is_polar": false, "nearest_neighbours_Å": {"La–P": 2.95, "La–Se": 3.1}, "neighbours": {"La1": "3 P at 2.97 Å [LaP₃, with angles of 91°]", "La2": "3 P at 2.95 Å and 3 Se at 3.10 Å [LaP₃Se₃ octahedron]", "P": "6 La (3 at 2.95 and 3 at 2.97 Å)", "Se": "6 La at 3.10 Å"}, "lowest_mixture_of_other_formulas": [{"formula": "La3P2Se", "space_group": "P-3m1", "share_of_atoms": 0.857, "formation_energy_eV_per_atom": -2.04, "structure_is_from": "OQMD"}, {"formula": "La", "share_of_atoms": 0.143}], "energy_above_that_mixture_meV_per_atom": 43}, "notes_on_the_results": {"notes": ["The hull is built from a list of measured and predicted phases of these elements, in the same method. Most of those were relaxed by a learned potential and then loosely by DFT, which in a few left the potential's cell as it was. Unlike the crystal, the competing phases and elements weren't searched for opposed orders of spins that no one atom holds, which could lower some of them.", "Through its 3 P, La1 shares edges with 3 La, and corners with 9 La (La–P–La 91 to 179°). Through its 3 P and 3 Se, La2 shares edges with 12 La, and corners with 6 La (La–P/Se–La 179 to 180°).", "The strongest bonds, judged by their lengths, form layers, and the shortest contact between those is La–La at 4.10 Å.", "Each spin is spread over several atoms or lies between them. The spin density's absolute value adds up to 1.70 μB per formula unit, and the moments within atomic spheres, without their signs, to 0.30. The state that counts as parallel spins has a net moment of 2.35 μB per formula unit. DFT often gives a metal weak moments that the real one lacks, so this one's may not be real."]}, "run_times": {"relaxation_and_ground_state": ["The learned potential PET-MAD, first guess at the structure, which DFT may not use (7 atoms): 13 s on 4 vCPUs (AMD EPYC).", "r²SCAN+rVV10 single point, 6 runs (7 atoms): from 11 s (256 k-points, light settings) to 25 s (256 k-points, spin-polarised, light settings) on 4 vCPUs (AMD EPYC), summing to 1.9 min.", "r²SCAN+rVV10 single point, 11 runs (spin-polarised): from 7 s (7 atoms, 392 k-points, light settings) to 33 s (28 atoms, 64 k-points, light settings) on 16 vCPUs (AMD EPYC), summing to 3.4 min.", "r²SCAN+rVV10 relaxation (7 atoms, 196 k-points, spin-polarised, 6 steps): 23 s on 16 vCPUs (AMD EPYC).", "r²SCAN+rVV10 single point, 17 runs (spin-polarised): from 23 s (7 atoms, 128 k-points, light settings) to 5.3 min (14 atoms, 216 k-points) on 4 vCPUs (Intel Xeon), summing to 23 min.", "r²SCAN+rVV10 single point, 5 runs (14 atoms, spin-polarised): from 44 s (392 k-points) to 2.3 min (512 k-points) on 16 vCPUs (Intel Xeon), summing to 7.0 min.", "r²SCAN+rVV10 relaxation (14 atoms, 96 k-points, spin-polarised, 5 steps): 48 s on 16 vCPUs (Intel Xeon).", "r²SCAN+rVV10 single point with band energies (14 atoms, 392 k-points, bands at 146 k-points, spin-polarised): 4.2 min on 16 vCPUs (Intel Xeon).", "Together these used 5.9 vCPU-hours."]}}